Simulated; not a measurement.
{"material": "amorphous P₅Se₉₅", "family": "selector and phase-change alloys", "design": {"base": "Se", "second": "P", "second_percent": 5, "third": null, "third_percent": 0, "fourth": null, "fourth_percent": 0}, "nominal_atomic_percent": {"P": 5.0, "Se": 95.0}, "method": "One cell of this glass, which learned potentials quenched from the melt and DFT then relaxed. One cell's values scatter about the glass's. The melts were cooled under a load, which was chosen to bring six trial glasses near their measured densities. So fast a quench leaves more disorder than a real glass has, and the composition may really crystallise or unmix. VASP then calculated the cells in r²SCAN+rVV10 at one k-point, without spin. A cell counts as relaxed if no force is over 0.15 eV/Å. A learned potential proposes how the ions follow a strain or a field, and directions in which it slides are pinned. That can leave one cell's modulus a fifth too high. The moduli are Voigt's averages, an upper bound. Neighbours are counted within 0.4 Å of the sum of their covalent radii but not across four-membered rings, and their means are over the atoms. The mean bond length averages each kind of bond's median. The formation energy is from the elements' crystals and molecules, whose runs had their own cutoff and k-meshes, with no correction. The electrons' responses are plain r²SCAN's. The spectrum is of independent electrons on a finer mesh, with the empty bands raised by HSE06's shift. Tauc's line is fitted where α is 100,000 to 400,000 per cm. The index is at 1550 nm, from that spectrum alone. The index leaves out the defects' absorption, below the Tauc gap or under 0.25 eV in r²SCAN. A nearly gapless cell's index can be a fifth from the others'.", "check_against_measurements": {"summary": "Against measurements on chalcogenide films and glasses, this method's mean error, and its root-mean-square error in a change, were: density 3% low and 4% (32 cases, and 1 with no value); Young's modulus 14% low and 20% (32 cases); index 7% high and 11% (18 cases); dielectric constant κ 4% high and 24% (8 cases, and 2 with no value); Tauc gap 22% low and 29% (27 cases). Over amorphous materials of all sorts, they were 1% high and 2% for 50 bond lengths, and 1% high and 13% for 53 coordination numbers. Between like materials the Tauc gap did no better than predicting no change. There were too few cases to judge dielectric constant κ. No formation energy or thermal conductivity was compared.", "properties": {"density": {"bar": "met", "least_change_taken_as_resolved": "10%"}, "Young's modulus": {"bar": "missed, with an error in a change of 20%, against a bar of 13% and 44% for predicting no change", "least_change_taken_as_resolved": "22%"}, "refractive index": {"bar": "missed, with an error in a change of 11%, against a bar of 3.5% and 22% for predicting no change", "least_change_taken_as_resolved": "13%"}, "mean bond length": {"bar": "missed, with an error in a change of 2.7% among films, against a bar of 2% and 22% for predicting no change", "least_change_taken_as_resolved": "4%"}, "mean coordination number": {"bar": "missed, with an error in a change of 13% (15% among films), against a bar of 10% and 69% for predicting no change", "least_change_taken_as_resolved": "17%"}}, "failed": {"Tauc gap, between like materials": "an error in a change of 29%, against a bar of 9% and 24% for predicting no change"}}, "atoms_in_the_cell": {"P": 4, "Se": 93}, "density_g_per_cm3": 4.106, "youngs_modulus_gpa": 11.438, "mean_coordination": 2.041, "mean_bond_length_angstrom": 2.351, "formation_energy_ev_per_atom": 0.089, "static_dielectric_constant": 8.053, "refractive_index": 2.646, "tauc_gap_ev": 1.514, "bulk_modulus_gpa": 9.651, "shear_modulus_gpa": 4.391, "electronic_dielectric_constant": 6.879, "hse06_gap_between_levels_at_gamma_ev": 1.366, "failures": [], "structure_from_the_learned_potential": {"cubic_cell_side_angstrom": 14.409, "positions_angstrom": {"P": [[0.753, 1.963, 9.335], [7.657, 3.859, 0.687], [0.548, 8.514, 6.33], [13.506, 10.38, 11.014]], "Se": [[0.452, 0.672, 2.095], [0.215, 1.628, 5.714], [2.644, 13.544, 8.412], [5.079, 12.436, 2.09], [7.511, 12.477, 2.312], [3.473, 7.884, 8.092], [7.911, 13.221, 9.411], [8.865, 0.857, 5.377], [3.104, 3.718, 5.078], [13.526, 2.125, 7.774], [7.838, 2.293, 10.707], [11.963, 10.109, 3.65], [0.016, 5.264, 1.208], [12.427, 10.672, 14.351], [10.04, 4.647, 4.143], [7.726, 2.057, 2.104], [2.531, 2.939, 8.507], [2.827, 9.861, 2.12], [12.091, 9.294, 12.472], [13.222, 1.249, 0.557], [11.567, 12.169, 2.577], [1.136, 14.311, 10.085], [9.441, 7.635, 2.144], [4.039, 8.803, 12.759], [9.85, 12.067, 7.201], [5.676, 5.516, 6.517], [3.956, 12.447, 11.096], [9.568, 1.583, 7.494], [6.517, 5.314, 2.03], [0.844, 7.222, 0.343], [9.896, 8.837, 9.319], [5.174, 10.096, 5.017], [6.351, 9.249, 0.987], [4.066, 6.484, 9.834], [10.816, 1.173, 4.083], [9.452, 1.001, 0.907], [2.347, 1.933, 1.334], [11.913, 13.064, 7.887], [2.83, 7.091, 11.758], [4.617, 0.602, 5.594], [12.23, 13.748, 4.262], [6.461, 3.691, 5.227], [10.711, 2.145, 12.328], [5.63, 4.645, 12.313], [1.278, 8.214, 2.517], [11.522, 1.698, 10.114], [1.88, 3.49, 12.313], [5.408, 11.968, 12.858], [11.863, 13.672, 10.128], [7.119, 3.84, 9.046], [5.58, 2.227, 7.056], [4.29, 1.548, 9.457], [11.789, 4.252, 5.673], [4.757, 13.582, 0.132], [9.153, 5.414, 11.133], [2.555, 1.522, 13.443], [14.19, 8.469, 9.947], [6.514, 0.355, 10.62], [1.642, 6.692, 7.092], [13.494, 7.377, 5.005], [13.576, 14.055, 13.248], [9.834, 9.175, 3.916], [8.787, 11.747, 11.005], [2.136, 12.91, 4.208], [5.512, 13.206, 6.864], [0.709, 3.675, 4.785], [11.058, 5.933, 12.256], [7.279, 7.195, 6.397], [7.965, 9.616, 10.401], [0.864, 10.676, 12.459], [9.142, 3.86, 7.746], [6.774, 11.84, 5.519], [8.588, 8.855, 0.334], [0.411, 12.409, 5.762], [2.527, 10.593, 10.771], [6.589, 8.376, 4.449], [11.028, 4.312, 2.038], [9.878, 9.702, 7.141], [7.317, 6.167, 12.623], [8.276, 12.129, 0.163], [13.272, 9.051, 7.865], [12.224, 6.245, 1.492], [4.295, 4.455, 1.69], [11.956, 3.835, 13.253], [8.322, 14.319, 13.61], [12.133, 6.328, 6.674], [1.58, 11.581, 7.598], [5.988, 2.881, 13.905], [11.671, 12.735, 13.476], [1.617, 11.894, 2.16], [3.279, 5.458, 3.534], [5.043, 7.522, 0.162], [14.268, 2.933, 11.216]]}}, "structure_relaxed_by_dft": {"cubic_cell_side_angstrom": 14.455, "positions_angstrom": {"P": [[0.712, 1.896, 9.331], [7.596, 3.78, 0.803], [0.509, 8.438, 6.448], [13.707, 10.382, 11.09]], "Se": [[0.23, 0.735, 1.992], [0.178, 1.536, 5.728], [2.677, 13.592, 8.348], [5.234, 12.558, 2.163], [7.696, 12.537, 2.292], [3.526, 7.704, 8.108], [7.917, 13.277, 9.461], [8.849, 0.788, 5.425], [3.184, 3.561, 5.096], [13.546, 2.153, 7.77], [7.741, 2.314, 10.782], [11.939, 10.201, 3.802], [0.043, 5.393, 1.141], [12.67, 10.71, 14.436], [10.04, 4.654, 4.043], [7.573, 1.861, 2.078], [2.496, 2.899, 8.546], [2.867, 10.078, 1.997], [12.317, 9.309, 12.58], [13.063, 1.338, 0.435], [11.628, 12.215, 2.617], [1.122, 14.259, 10.009], [9.514, 7.687, 2.251], [4.202, 8.945, 12.771], [9.875, 12.163, 7.285], [5.665, 5.463, 6.458], [3.955, 12.581, 11.212], [9.6, 1.57, 7.518], [6.453, 5.337, 2.025], [0.96, 7.414, 0.632], [10.043, 8.983, 9.468], [5.203, 9.979, 5.089], [6.512, 9.371, 0.997], [4.008, 6.413, 9.977], [10.741, 1.184, 4.079], [9.474, 1.004, 0.957], [2.144, 1.984, 1.315], [11.942, 13.143, 8.011], [2.873, 7.249, 11.886], [4.618, 0.438, 5.559], [12.224, 13.852, 4.253], [6.424, 3.646, 5.119], [10.642, 2.389, 12.279], [5.597, 4.713, 12.461], [1.633, 8.294, 2.806], [11.5, 1.831, 10.071], [1.905, 3.367, 12.317], [5.486, 12.127, 12.912], [11.837, 13.864, 10.221], [7.074, 3.75, 9.033], [5.619, 2.104, 6.926], [4.241, 1.513, 9.448], [11.814, 4.17, 5.54], [4.901, 13.684, 0.201], [9.133, 5.494, 11.085], [2.522, 1.446, 13.508], [14.345, 8.441, 10.05], [6.5, 0.323, 10.648], [1.645, 6.593, 7.131], [13.486, 7.409, 5.065], [13.373, 14.192, 13.177], [9.777, 9.286, 3.969], [8.892, 11.901, 11.125], [1.99, 13.063, 4.106], [5.716, 13.185, 6.82], [0.787, 3.524, 4.737], [11.03, 6.107, 12.169], [7.337, 7.08, 6.36], [8.131, 9.752, 10.576], [1.009, 10.671, 12.559], [9.104, 3.832, 7.739], [6.835, 11.74, 5.409], [8.731, 8.821, 0.358], [0.377, 12.354, 5.71], [2.62, 10.663, 10.827], [6.613, 8.28, 4.433], [10.996, 4.423, 1.908], [10.008, 9.82, 7.266], [7.385, 6.118, 12.71], [8.312, 12.179, 0.117], [13.279, 8.902, 8.01], [12.276, 6.35, 1.481], [4.17, 4.673, 1.684], [11.943, 4.013, 13.192], [8.522, 14.407, 13.59], [12.126, 6.187, 6.645], [1.659, 11.596, 7.505], [6.026, 2.844, 13.936], [11.639, 12.696, 13.63], [1.48, 11.982, 2.082], [3.24, 5.438, 3.65], [5.067, 7.728, 0.244], [14.307, 2.848, 11.234]]}}, "run_times": ["melt and quench on a learned NEP in LAMMPS, and an anneal on PET-MAD-S 1.6, 6 runs (97 to 101 atoms): 1,385 to 1,611 s each on 4 vCPUs (AMD EPYC).", "r²SCAN+rVV10 relaxation in VASP, 6 runs (97 to 101 atoms): 690 to 3,545 s each on 16 vCPUs (AMD EPYC).", "r²SCAN response to a field in VASP, 4 runs (97 to 101 atoms): 1,342 to 4,060 s each on 16 vCPUs (AMD EPYC, Intel Xeon).", "r²SCAN+rVV10 force constants in VASP, 4 runs (97 to 101 atoms): 524 to 900 s each on 16 vCPUs (AMD EPYC, Intel Xeon).", "r²SCAN+rVV10 elastic constants in VASP, 6 runs (97 to 101 atoms): 847 to 2,192 s each on 16 vCPUs (AMD EPYC, Intel Xeon).", "HSE06 levels in VASP, 4 runs (97 to 101 atoms): 195 to 367 s each on 16 vCPUs (AMD EPYC).", "r²SCAN optical spectrum in VASP, 4 runs (97 to 101 atoms): 494 to 1,038 s each on 16 vCPUs (AMD EPYC)."]}